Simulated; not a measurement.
{"formula": "La12CuIn3", "space_group": "P4/mmm", "property": "orbital make-up of the electronic states", "method": {"name": "r²SCAN, with Löwdin's projections of the states", "program": "our DFT code", "known_error": "In our tests on 61 crystals, our DFT code and VASP agreed within 0.05 eV on a centre and 1 point on a share nine times in ten, but another choice of orbitals often changes a share by 10 to 60% of itself, and typically moves a centre by 0.1 eV, or by 0.3 for an early metal's d and 0.7 for a metal's p."}, "notes": ["Our DFT code projects the states on free atoms' orbitals, made orthogonal by Löwdin's method, and our own script averages over energy, so counts and shares are approximate.", "A shell's centre is the mean energy of the middle 80% of its filled states, over all its element's atoms, and its marks are the means around their 10% and 90% points. Its count includes its share of the bonds, so a formally empty shell has one too.", "Energies are from the Fermi level, and states are counted down to −12 eV, or −17 for La 5d, In 5s and In 5p. A shell may have gaps between its marks, so its centre is a mean and needn't be a level. Weight in a distant band can pull a mark far out, and the centre too.", "Densities of states are of both spins, and are converged to about 5%, except beside narrow peaks and in dips. Those at the Fermi level are averaged over about 0.1 eV, so beside a steep edge they take in its tail.", "The rest of the states lies in shells that aren't named, such as most elements' outer s, or in no orbital, as between the atoms. Most metals' empty p shells aren't projected on, so their neighbours' counts and shares take in part of that weight.", "The d shell of La is wide enough to take in part of the neighbours' states, so its weight in the filled states and at the Fermi level can be too high.", "The f shell of La is empty in the free atom, so its count is mixed in from other states, and its weight in the filled states and at the Fermi level depends much on the projection.", "These states are calculated without spin–orbit coupling, which would split In 5p."], "caution": "The crystal's structure or ground state is in some doubt; see the notes after the results.", "structure": {"cell": {"a": 5.074, "c": 19.832}, "sites": [["La", "1a", 0, 0, 0], ["La", "1b", 0, 0, 0.5], ["La", "2g", 0, 0, 0.2407], ["La", "4i", 0, 0.5, 0.1161], ["La", "4i", 0, 0.5, 0.372], ["Cu", "1c", 0.5, 0.5, 0], ["In", "1d", 0.5, 0.5, 0.5], ["In", "2h", 0.5, 0.5, 0.2435]], "relaxed_in": "r²SCAN", "starting_structure": "a calculated one from the Alexandria database"}, "values": {"filled_shells": {"La 5d": {"electrons_per_atom": 2.3, "centre_eV": -1.02, "lower_mark_eV": -3.2, "upper_mark_eV": -0.2}, "La 4f": {"electrons_per_atom": 0.1, "centre_eV": -0.75, "lower_mark_eV": -2.2, "upper_mark_eV": -0.1}, "Cu 3d": {"electrons_per_atom": 9.7, "centre_eV": -2.43, "lower_mark_eV": -2.5, "upper_mark_eV": -2.2}, "In 5s": {"electrons_per_atom": 1.2, "centre_eV": -5.14, "lower_mark_eV": -5.5, "upper_mark_eV": -4.4}, "In 5p": {"electrons_per_atom": 2.1, "centre_eV": -1.17, "lower_mark_eV": -2.0, "upper_mark_eV": -0.4}}, "states_at_the_fermi_level_per_eV_per_atom": 1.16, "mean_states_per_eV_per_atom_in_ranges_from_the_fermi_level": {"−1.5 to 0 eV": 1.27, "−0.3 to 0 eV": 1.22, "0 to 0.3 eV": 1.22, "0 to 1.5 eV": 1.44}, "shares_at_the_fermi_level_percent": {"La 5d": 76, "In 5p": 8, "La 4f": 7, "Cu 3d": 1, "the rest": 7}, "states_at_the_fermi_level_per_eV_per_atom_of_its_element": {"La 5d": 1.18, "La 4f": 0.11, "Cu 3d": 0.18, "In 5s": 0.012, "In 5p": 0.5}}, "ground_state": {"method": "r²SCAN", "program": "our DFT code", "energy_above_hull_meV_per_atom": 63, "magnetic_order": "ferrimagnetic", "kind_of_order_is_decided_in_this_method": false}, "notes_on_the_results": {"notes": ["Within 1.5 eV of the Fermi level the density of states, per eV and atom and averaged over about 0.1 eV, is highest (2.01) at +1.15 eV. Within 1.5 eV of the Fermi level it is lowest (0.89) at the lower end of that range.", "The remaining notes are on the crystal's structure and ground state.", "The magnetic order is undecided, since the lowest states are too close to rank with confidence. DFT often gives a metal weak moments that the real one lacks, so this one's may not be real."]}, "run_times": {"this_property": ["Our DFT code, r²SCAN single point with density of states (16 atoms, 147 k-points, 676-point k-mesh for the density of states, spin-polarised): 5.3 min on 16 vCPUs (AMD EPYC)."]}}